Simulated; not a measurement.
{"formula": "Sr2Pt4GeSb3", "space_group": "P-4m2", "property": "Bader charges", "method": {"name": "r²SCAN, with Bader's analysis of the density", "program": "our DFT code", "known_error": "In our tests on over 100 crystals, our DFT code's and VASP's mean charges of an element differed by 0.01 e in the median, and by about 0.3 e at most, in perchlorates, where our DFT code's match a calculation with all the electrons."}, "notes": ["Sites are numbered by element in the order of the structure's list, and are given only where an element's atoms differ by 0.05 e or more.", "A Bader charge is not an oxidation state: in a salt it's usually smaller, and in an alloy it also counts how the atoms share the space.", "Our own script averages the atoms' charges, and gives any maximum of the density on a bond between two like atoms of a non-metal or metalloid to those atoms.", "Electrons between the atoms, as in an electride, count as an atom's unless the density has a maximum there.", "The values leave out spin–orbit coupling."], "values": {"mean_charges_e": {"Sr": 1.45, "Pt": -1.05, "Ge": 0.24, "Sb": 0.35}, "charges_of_unlike_sites_e": {"Pt1": -0.9, "Pt2": -0.9, "Pt3": -1.19, "Sb1": 0.4, "Sb2": 0.33}, "mean_basin_volumes_Å3": {"Sr": 18.8, "Pt": 25.3, "Ge": 18.5, "Sb": 22.5}}, "structure": {"cell": {"a": 4.632, "c": 10.468}, "sites": [["Sr", "2g", 0, 0.5, 0.2506], ["Pt", "1a", 0, 0, 0], ["Pt", "1b", 0.5, 0.5, 0], ["Pt", "2g", 0, 0.5, 0.6171], ["Ge", "1c", 0.5, 0.5, 0.5], ["Sb", "1d", 0, 0, 0.5], ["Sb", "2g", 0, 0.5, 0.87]], "relaxed_in": "r²SCAN", "starting_structure": "a calculated one from the Alexandria database"}, "ground_state": {"method": "r²SCAN", "program": "our DFT code", "energy_above_hull_meV_per_atom": 19, "magnetic_order": "none"}, "run_times": {"this_property": ["Our DFT code, r²SCAN single point with Bader charges (10 atoms, 384 k-points): 43 s on 4 vCPUs (AMD EPYC)."]}}